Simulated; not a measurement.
{"formula": "C14H15Br2NO", "space_group": "P-1", "property": "effective masses", "method": {"name": "r²SCAN+rVV10 without spin–orbit coupling or phonons, as the bare bands' conductivity masses, averaged over each edge's carriers at 300 K", "program": "The DFT code and BoltzTraP2 26.3.1", "known_error": "We have no test on crystals of molecules or on bands as narrow as its electrons', whose masses depend strongly on the functional, and whose real carriers often hop as small polarons."}, "notes": ["A carrier's mass is the harmonic mean over directions.", "The distance to the next band is the least at one k-point, among the states within 0.1 eV of the edge.", "A density-of-states mass gives the effective density of states at 300 K, and can lie under the conductivity mass where a band isn't parabolic.", "Values are capped at 50 mₑ. A heavier mass is only rough, and the interpolation's noise can make it far too light.", "Coordinates of k are in the reciprocal axes of the conventional cell.", "The remaining notes are on the crystal's structure and ground state.", "In a crystal of molecules, the gap in r²SCAN+rVV10 was typically 35 to 45% narrower than by G₀W₀ in our tests."], "values": {"electron_mass_mₑ": 4.6, "electron_masses_by_direction_mₑ": {"at 23° from a": 2.5, "along [1−10]": 4.2, "normal to the ab plane": "over 50"}, "electron_density_of_states_mass_mₑ": 5.3, "effective_density_of_conduction_states_at_300_K_per_cm3": 3.1e+20, "conduction_bottom_at": "Γ", "distance_to_the_next_conduction_band_eV": 0.09, "hole_mass_mₑ": 2.9, "hole_masses_by_direction_mₑ": {"at 4° from a": 1.6, "at 17° from the normal to the ac plane": 3.9, "at 17° from the normal to the ab plane": 5.6}, "hole_density_of_states_mass_mₑ": 2.4, "effective_density_of_valence_states_at_300_K_per_cm3": 9.5e+19, "valence_top_at": "zone-boundary point k = (0, 0.5, −0.5)", "distance_to_the_next_valence_band_eV": 0.06}, "structure": {"cell": {"a": 5.501, "b": 8.421, "c": 14.466, "alpha": 89.22, "beta": 85.65, "gamma": 74.1}, "sites": [["C", "2i", 0.0116, 0.4674, 0.3424], ["C", "2i", 0.0125, 0.3077, 0.7816], ["C", "2i", 0.0391, 0.6428, 0.3184], ["C", "2i", 0.0611, 0.2327, 0.9699], ["C", "2i", 0.1156, 0.0859, 0.5912], ["C", "2i", 0.1626, 0.6614, 0.0559], ["C", "2i", 0.1795, 0.6259, 0.1495], ["C", "2i", 0.1923, 0.9643, 0.6698], ["C", "2i", 0.2281, 0.5026, 0.592], ["C", "2i", 0.2394, 0.2032, 0.8114], ["C", "2i", 0.2605, 0.1667, 0.9054], ["C", "2i", 0.2828, 0.3255, 0.56], ["C", "2i", 0.4493, 0.9583, 0.7047], ["C", "2i", 0.4669, 0.1215, 0.7471], ["H", "2i", -0.0016, 0.6003, 0.7202], ["H", "2i", 0.0772, 0.9083, 0.4263], ["H", "2i", 0.0464, -0.0081, 0.7276], ["H", "2i", 0.1776, 0.3978, 0.3766], ["H", "2i", 0.1986, 0.8421, 0.6432], ["H", "2i", 0.2103, 0.5847, 0.5324], ["H", "2i", 0.2339, 0.646, 0.3267], ["H", "2i", 0.2459, 0.0446, 0.5302], ["H", "2i", 0.3175, 0.6086, 0.0053], ["H", "2i", 0.3922, 0.5171, 0.6258], ["H", "2i", 0.3671, 0.905, 0.2124], ["H", "2i", 0.436, 0.0858, 0.927], ["H", "2i", 0.4036, 0.0797, 0.3522], ["H", "2i", 0.491, 0.8627, 0.7578], ["H", "2i", 0.4996, 0.2053, 0.6927], ["O", "2i", 0.4457, 0.2558, 0.5], ["N", "2i", 0.1247, 0.2529, 0.6102], ["Br", "2i", 0.0921, 0.1772, 0.0971], ["Br", "2i", 0.4888, 0.4724, 0.1795]], "relaxed_in": "r²SCAN+rVV10", "starting_structure": "a measured one from the Crystallography Open Database"}, "ground_state": {"method": "r²SCAN+rVV10", "program": "dft", "energy_above_hull_meV_per_atom": 197, "magnetic_order": "none"}, "notes_on_the_results": {"notes": ["Electrons, whose edge lies at Γ: 2.47 mₑ at 23° from a, 4.18 along [1−10] and 390 normal to the ab plane, with a harmonic mean of 4.63. Their density-of-states mass, with all bands and valleys, is 5.32 mₑ. At the edge's own wavevector, the next band lies 0.17 eV higher. Among the states within 0.1 eV of the edge, that vertical distance falls to about 0.09 eV."]}, "run_times": {"this_property": ["r²SCAN+rVV10 single point with band energies, 6 runs (66 atoms, 16 k-points): from 7 s (bands at 1 k-point) to 2.2 min (bands at 320 k-points) on 16 vCPUs (Intel Xeon), summing to 6.1 min.", "BoltzTraP2, band interpolation and Boltzmann transport (66 atoms, 10 bands, 372 irreducible k-points): 4 s on 4 vCPUs (Intel Xeon).", "Together these used 97 vCPU-minutes."]}}